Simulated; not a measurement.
{"formula": "Mo2(PO4)(P2O7)", "space_group": "C2", "property": "effective masses", "method": {"name": "r²SCAN+U without spin–orbit coupling or phonons, as the bare bands' conductivity masses, averaged over each edge's carriers at 300 K", "program": "The DFT code and BoltzTraP2 26.3.1"}, "notes": ["A carrier's mass is the harmonic mean over directions.", "The distance to the next band is the least at one k-point, among the states within 0.1 eV of the edge.", "The moments are held in their order, which a real crystal may have lost at 300 K. Another order, even of nearly the same energy, can halve or double a heavy mass.", "Values are capped at 50 mₑ. A heavier mass is only rough, and the interpolation's noise can make it far too light.", "These masses can depend strongly on the U, and with the same U two codes differed by a quarter in one of our tests. Real carriers in such a crystal may hop as small polarons, which are left out.", "The remaining notes are on the crystal's structure and ground state.", "The gap in r²SCAN+U may be too narrow, but a U on Mo or W can also open a gap in a crystal that is really a metal.", "r²SCAN+U can choose the wrong magnetic order, or give one to a crystal that really has none."], "caution": "Some of these results are doubtful; see the notes after them.", "structure": {"cell": {"a": 11.88, "b": 8.754, "c": 9.089, "beta": 113.79}, "sites": [["Mo", "4c", 0.1223, 0, 0.2877], ["Mo", "4c", 0.1283, 0.5206, 0.7887], ["P", "2a", 0, 0.7222, 0], ["P", "2b", 0, 0.8007, 0.5], ["P", "4c", 0.1077, 0.3246, 0.4596], ["P", "4c", 0.1085, 0.2012, 0.9653], ["O", "2a", 0, 0.2792, 0], ["O", "2b", 0, 0.2496, 0.5], ["O", "4c", 0.0498, 0.0934, 0.8242], ["O", "4c", 0.0498, 0.4322, 0.3206], ["O", "4c", 0.0757, 0.8259, 0.1448], ["O", "4c", 0.0804, 0.7106, 0.6449], ["O", "4c", 0.0866, 0.9056, 0.4543], ["O", "4c", 0.0904, 0.6268, 0.9619], ["O", "4c", 0.1765, 0.1928, 0.4256], ["O", "4c", 0.1824, 0.1082, 0.1214], ["O", "4c", 0.1845, 0.3253, 0.9399], ["O", "4c", 0.1911, 0.409, 0.6151]], "relaxed_in": "r²SCAN+U (U = 2.7 eV on Mo)", "starting_structure": "a calculated one from the Materials Project"}, "values": {"electron_mass_mₑ": "over 50", "electron_masses_by_direction_mₑ": {"along b": "over 50", "at 15° from the normal to the ab plane": "over 50", "at 15° from a": "over 50"}, "electron_density_of_states_mass_mₑ": 13, "effective_density_of_conduction_states_at_300_K_per_cm3": 1.2e+21, "distance_to_the_next_conduction_band_of_its_spin_eV": 0.09, "hole_mass_mₑ": 44, "hole_masses_by_direction_mₑ": {"along b": 16, "at 2° from the normal to the ab plane": "over 50", "at 2° from a": "over 50"}, "hole_density_of_states_mass_mₑ": 14, "effective_density_of_valence_states_at_300_K_per_cm3": 1.3e+21, "distance_to_the_next_valence_band_of_its_spin_eV": 0.1}, "ground_state": {"method": "r²SCAN+U", "program": "dft", "energy_above_hull_meV_per_atom": 20, "magnetic_order": "antiferromagnetic"}, "notes_on_the_results": {"notes": ["Electrons: 68 mₑ along b, 110 at 15° from the normal to the ab plane and 6100 at 15° from a, with a harmonic mean of 130. Their density-of-states mass, with all bands and valleys, is 13.2 mₑ. At the edge's own wavevector, the next band of its spin lies 0.12 eV higher. Among the states within 0.1 eV of the edge, that vertical distance falls to about 0.09 eV.", "Holes: 16.1 mₑ along b, 240 at 2° from the normal to the ab plane and 770 at 2° from a, with a harmonic mean of 44.3. Their density-of-states mass, with all bands and valleys, is 13.7 mₑ. At the edge's own wavevector, the next band of its spin lies 0.17 eV lower. Among the states within 0.1 eV of the edge, that vertical distance falls to about 0.10 eV.", "The magnetic cell is twice as large as the crystal's primitive cell. That folds the bands, so the next band can be the same one, brought from another wavevector.", "The remaining notes are on the crystal's structure and ground state.", "A U works against bonds between atoms of Mo or W, and favours moments in their place: in our tests with r²SCAN, it removed the pairs of MoO₂'s measured structure, and took the real La₂Mo₂O₇ from 9 to 67 meV per atom above the hull. Here such atoms have moments and lie near enough to bond, so those moments, the structure and any gap may be false, and the crystal may seem more stable than it is."], "on_the_method": {"known_error": "We have no test on magnets or on bands as narrow as its electrons' and holes', whose masses depend strongly on the functional and the U, and whose real carriers often hop as small polarons."}}, "run_times": {"this_property": ["r²SCAN+U single point with band energies, 7 runs (64 atoms, 64 k-points, spin-polarised): from 2.1 min (bands at 1 k-point) to 11 min (bands at 160 k-points) on 16 vCPUs (AMD EPYC), summing to 48 min.", "BoltzTraP2, band interpolation and Boltzmann transport (64 atoms, 14 bands, 23 irreducible k-points): 6 s on 4 vCPUs (AMD EPYC).", "Together these used 13 vCPU-hours."]}}